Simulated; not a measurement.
{"series": "recombinative desorption, as the crystal changes (reaction: Cl* + H* → HCl(g); face: (0001); cover of the other sites: H; site: two neighbouring top atoms)", "what_changes": "the crystal", "about": "These values are gathered from the members' own records, and the series may have further members that aren't given here. A pair of members is compared in the methods that have both. The methods disagree on it if two put it in opposite orders, each by more than any stated margin, and it's otherwise too close to tell if one is within that margin. Signs are counted likewise. A percentage is null where the mean size is within the margin. Agreement between methods doesn't show that they're right.", "quantities": [{"quantity": "the reaction energy, in eV", "methods_and_checks": ["Plane-wave PAW DFT on slabs in the DFT code, with no zero-point terms. A learned potential proposed the structures, r²SCAN+rVV10 converged them, and any other method is a single point on those. This sort of step missed our check against measurements. Against 6 measured barriers to the desorption of H₂ from Si, Ge and diamond, and of HCl and HBr from Ge, with zero-point terms added and the lowest of our mechanisms for each, r²SCAN+rVV10 was off by 0.33 eV on average (15% of their mean size), and too high in 4. On the same structures the error was 0.34 eV (15%) in HSE06-D3(BJ), 0.43 eV (19%) in rev-vdW-DF2, 0.49 eV (21%) in RPBE. Of 8 differences over 0.3 eV between those cases, r²SCAN+rVV10 had the right sign in 8, and was off by 0.63 eV (39%) on average. Most of the references rest on desorption peaks with an assumed prefactor, and are uncertain by about 15%. The largest misses, on diamond, are each for one mechanism. RPBE has no dispersion term, so can put a state that dispersion binds, as it does a large adsorbed molecule, far too high. The methods' agreement is therefore also counted without it."], "members": [{"member": "4H-SiC, at two neighbouring top atoms (Si–Cl and Si–H)", "note": "Its own record lists a doubt.", "r²SCAN+rVV10": 4.18, "HSE06-D3(BJ)": 4.35, "rev-vdW-DF2": 4.09, "RPBE": 3.49, "ωB97M-V": 4.65}, {"member": "AlN, at two neighbouring top atoms (Al–Cl and Al–H), with one top atom in four uncovered", "r²SCAN+rVV10": 4.25, "HSE06-D3(BJ)": 4.39, "rev-vdW-DF2": 3.96, "RPBE": 3.47, "ωB97M-V": 4.6}, {"member": "GaN, at two neighbouring top atoms (Ga–Cl and Ga–H), with one top atom in four uncovered", "r²SCAN+rVV10": 3.58, "HSE06-D3(BJ)": 3.72, "rev-vdW-DF2": 3.31, "RPBE": 2.83, "ωB97M-V": 3.85}, {"member": "InN, at two neighbouring top atoms (In–Cl and In–H), with one top atom in four uncovered", "note": "The program warned of one of its states in HSE06-D3(BJ).", "r²SCAN+rVV10": 2.08, "HSE06-D3(BJ)": 2.2, "rev-vdW-DF2": 1.67, "RPBE": 1.42}], "agreement": {"margin": 0.03, "all methods but RPBE": {"on_each_member's_sign": {"agree": 4, "disagree": 0}, "on_each_pair's_order": {"agree": 5, "disagree": 1}}, "all methods": {"on_each_member's_sign": {"agree": 4, "disagree": 0}, "on_each_pair's_order": {"agree": 5, "disagree": 1}}, "HSE06-D3(BJ) against r²SCAN+rVV10": {"on_each_member's_sign": {"agree": 4, "disagree": 0}, "on_each_pair's_order": {"agree": 6, "disagree": 0}, "mean_difference": 0.142, "mean_absolute_difference_as_percent_of_the_mean_size": 4.0, "mean_absolute_difference_in_changes_between_members_as_percent_of_their_mean_size": 2.1}, "rev-vdW-DF2 against r²SCAN+rVV10": {"on_each_member's_sign": {"agree": 4, "disagree": 0}, "on_each_pair's_order": {"agree": 5, "disagree": 1}, "mean_difference": -0.265, "mean_absolute_difference_as_percent_of_the_mean_size": 7.5, "mean_absolute_difference_in_changes_between_members_as_percent_of_their_mean_size": 13.8}, "ωB97M-V against r²SCAN+rVV10": {"on_each_member's_sign": {"agree": 3, "disagree": 0}, "on_each_pair's_order": {"agree": 2, "disagree": 1}, "mean_difference": 0.363, "mean_absolute_difference_as_percent_of_the_mean_size": 9.1, "mean_absolute_difference_in_changes_between_members_as_percent_of_their_mean_size": 29.9}, "RPBE against r²SCAN+rVV10": {"on_each_member's_sign": {"agree": 4, "disagree": 0}, "on_each_pair's_order": {"agree": 5, "disagree": 0, "too_close_to_tell": 1}, "mean_difference": -0.72, "mean_absolute_difference_as_percent_of_the_mean_size": 20.4, "mean_absolute_difference_in_changes_between_members_as_percent_of_their_mean_size": 5.9}}}]}